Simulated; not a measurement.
{"series": "C on As in GaAlAs₂", "what_changes": "the dopant's concentration, and with it the shape of its ordered array", "about": "These values are gathered from the members' own records, and the series may have further members that aren't given here. A pair of members is compared in the methods that have both. The methods disagree on it if two put it in opposite orders, each by more than any stated margin, and it's otherwise too close to tell if one is within that margin. Signs are counted likewise. A percentage is null where the mean size is within the margin. Agreement between methods doesn't show that they're right.", "quantities": [{"quantity": "free electrons for each dopant, with holes negative", "methods_and_checks": ["Plane-wave PAW calculations in VASP 6.6.1 (our patched build) of ordered supercells with the undoped lattice, on r²SCAN's structures (with rVV10 in a layered host), with no spin–orbit coupling. Our own script unfolds their bands onto the host's."], "members": [{"member": "1.56% of the As sites (3.4×10²⁰ cm⁻³)", "r²SCAN": -1.0, "TASK": -1.0, "LAK": -1.0}, {"member": "3.12% of the As sites (6.8×10²⁰ cm⁻³)", "HSE06": -1.0, "r²SCAN": -1.0, "TASK": -1.0, "LAK": -1.0}, {"member": "6.25% of the As sites (1.4×10²¹ cm⁻³)", "HSE06": -1.0, "r²SCAN": -1.0, "TASK": -1.0, "LAK": -1.0}], "agreement": {"margin": 0.15, "all methods": {"on_each_member's_sign": {"agree": 3, "disagree": 0}, "on_each_pair's_order": {"agree": 0, "disagree": 0, "too_close_to_tell": 3}}, "TASK against r²SCAN": {"on_each_member's_sign": {"agree": 3, "disagree": 0}, "on_each_pair's_order": {"agree": 0, "disagree": 0, "too_close_to_tell": 3}, "mean_difference": 0.0, "mean_absolute_difference_as_percent_of_the_mean_size": 0.0, "mean_absolute_difference_in_changes_between_members_as_percent_of_their_mean_size": null}, "LAK against r²SCAN": {"on_each_member's_sign": {"agree": 3, "disagree": 0}, "on_each_pair's_order": {"agree": 0, "disagree": 0, "too_close_to_tell": 3}, "mean_difference": 0.0, "mean_absolute_difference_as_percent_of_the_mean_size": 0.0, "mean_absolute_difference_in_changes_between_members_as_percent_of_their_mean_size": null}, "HSE06 against r²SCAN": {"on_each_member's_sign": {"agree": 2, "disagree": 0}, "on_each_pair's_order": {"agree": 0, "disagree": 0, "too_close_to_tell": 1}, "mean_difference": 0.0, "mean_absolute_difference_as_percent_of_the_mean_size": 0.0, "mean_absolute_difference_in_changes_between_members_as_percent_of_their_mean_size": null}}}, {"quantity": "the change in the gap between the host's band edges, at the undoped lattice, in eV", "methods_and_checks": ["Plane-wave PAW calculations in VASP 6.6.1 (our patched build) of ordered supercells with the undoped lattice, on r²SCAN's structures (with rVV10 in a layered host), with no spin–orbit coupling. Our own script unfolds their bands onto the host's. None of these functionals has the carriers' dynamical screening, which narrows a real doped crystal's gap, and only the hybrid has part of their exchange. The gap's narrowing by carriers missed our check: for Si in β-Ga₂O₃ and Zn in GaAs, HSE06 gave only about 12% of that inferred from measurements, and the meta-GGAs about 5%. For 11 isovalent dopants in tetrahedral hosts and In₂O₃, HSE06's change of gap, with the lattice free, always had the measured sign, and a median error of 0.02 eV, or 18% (15 to 34% in the meta-GGAs). It missed our check on the differences between one host's dopants. The array's shape matters. For 147 dopants in two shapes of cell, scaled to one concentration, r²SCAN's change of gap differed by a median of 0.012 eV (28% of it), and for one in ten by over 0.04 eV, or more than its own size. The edges are the host's own, at Γ and at R, and each is the mean of any states that the dopant splits, at one k-point of the cell. Its own states, a split-off one or another valley may lie further into the gap."], "members": [{"member": "1.56% of the As sites (3.4×10²⁰ cm⁻³)", "r²SCAN": -0.021, "TASK": -0.023, "LAK": -0.025}, {"member": "3.12% of the As sites (6.8×10²⁰ cm⁻³)", "HSE06": -0.057, "r²SCAN": -0.031, "TASK": -0.04, "LAK": -0.041}, {"member": "6.25% of the As sites (1.4×10²¹ cm⁻³)", "HSE06": -0.094, "r²SCAN": -0.062, "TASK": -0.074, "LAK": -0.079}], "agreement": {"margin": 0.01, "all methods": {"on_each_member's_sign": {"agree": 3, "disagree": 0}, "on_each_pair's_order": {"agree": 2, "disagree": 0, "too_close_to_tell": 1}}, "TASK against r²SCAN": {"on_each_member's_sign": {"agree": 3, "disagree": 0}, "on_each_pair's_order": {"agree": 2, "disagree": 0, "too_close_to_tell": 1}, "mean_difference": -0.00767, "mean_absolute_difference_as_percent_of_the_mean_size": 20.2, "mean_absolute_difference_in_changes_between_members_as_percent_of_their_mean_size": 24.4}, "LAK against r²SCAN": {"on_each_member's_sign": {"agree": 3, "disagree": 0}, "on_each_pair's_order": {"agree": 2, "disagree": 0, "too_close_to_tell": 1}, "mean_difference": -0.0103, "mean_absolute_difference_as_percent_of_the_mean_size": 27.2, "mean_absolute_difference_in_changes_between_members_as_percent_of_their_mean_size": 31.7}, "HSE06 against r²SCAN": {"on_each_member's_sign": {"agree": 2, "disagree": 0}, "on_each_pair's_order": {"agree": 1, "disagree": 0}, "mean_difference": -0.029, "mean_absolute_difference_as_percent_of_the_mean_size": 62.4, "mean_absolute_difference_in_changes_between_members_as_percent_of_their_mean_size": 19.4}}}, {"quantity": "the change in the gap once the lattice is free, in eV", "methods_and_checks": ["Plane-wave PAW calculations in VASP 6.6.1 (our patched build) of ordered supercells with the undoped lattice, on r²SCAN's structures (with rVV10 in a layered host), with no spin–orbit coupling. Our own script unfolds their bands onto the host's. None of these functionals has the carriers' dynamical screening, which narrows a real doped crystal's gap, and only the hybrid has part of their exchange. The gap's narrowing by carriers missed our check: for Si in β-Ga₂O₃ and Zn in GaAs, HSE06 gave only about 12% of that inferred from measurements, and the meta-GGAs about 5%. For 11 isovalent dopants in tetrahedral hosts and In₂O₃, HSE06's change of gap, with the lattice free, always had the measured sign, and a median error of 0.02 eV, or 18% (15 to 34% in the meta-GGAs). It missed our check on the differences between one host's dopants. The array's shape matters. For 147 dopants in two shapes of cell, scaled to one concentration, r²SCAN's change of gap differed by a median of 0.012 eV (28% of it), and for one in ten by over 0.04 eV, or more than its own size. The edges are the host's own, at Γ and at R, and each is the mean of any states that the dopant splits, at one k-point of the cell. Its own states, a split-off one or another valley may lie further into the gap. To that is added the undoped host's change of gap, in r²SCAN, under the strain that would free the doped cell."], "members": [{"member": "1.56% of the As sites (3.4×10²⁰ cm⁻³)", "r²SCAN": 0.01, "TASK": 0.007, "LAK": 0.005}, {"member": "3.12% of the As sites (6.8×10²⁰ cm⁻³)", "HSE06": 0.004, "r²SCAN": 0.03, "TASK": 0.021, "LAK": 0.02}, {"member": "6.25% of the As sites (1.4×10²¹ cm⁻³)", "HSE06": 0.027, "r²SCAN": 0.059, "TASK": 0.047, "LAK": 0.042}], "agreement": {"margin": 0.01, "all methods": {"on_each_member's_sign": {"agree": 1, "disagree": 0, "too_close_to_tell": 2}, "on_each_pair's_order": {"agree": 3, "disagree": 0}}, "TASK against r²SCAN": {"on_each_member's_sign": {"agree": 2, "disagree": 0, "too_close_to_tell": 1}, "on_each_pair's_order": {"agree": 3, "disagree": 0}, "mean_difference": -0.008, "mean_absolute_difference_as_percent_of_the_mean_size": 24.2, "mean_absolute_difference_in_changes_between_members_as_percent_of_their_mean_size": 18.4}, "LAK against r²SCAN": {"on_each_member's_sign": {"agree": 2, "disagree": 0, "too_close_to_tell": 1}, "on_each_pair's_order": {"agree": 3, "disagree": 0}, "mean_difference": -0.0107, "mean_absolute_difference_as_percent_of_the_mean_size": 32.3, "mean_absolute_difference_in_changes_between_members_as_percent_of_their_mean_size": 24.5}, "HSE06 against r²SCAN": {"on_each_member's_sign": {"agree": 1, "disagree": 0, "too_close_to_tell": 1}, "on_each_pair's_order": {"agree": 1, "disagree": 0}, "mean_difference": -0.029, "mean_absolute_difference_as_percent_of_the_mean_size": 65.2, "mean_absolute_difference_in_changes_between_members_as_percent_of_their_mean_size": 20.7}}}, {"quantity": "the Fermi level's depth into the valence band, in eV", "methods_and_checks": ["Plane-wave PAW calculations in VASP 6.6.1 (our patched build) of ordered supercells with the undoped lattice, on r²SCAN's structures (with rVV10 in a layered host), with no spin–orbit coupling. Our own script unfolds their bands onto the host's. The rise of the absorption edge, or of the Fermi level over the valence edge, missed our check: for 10 donors in oxides and GaN, HSE06's was always above the measured one, by a median of 0.24 eV, or 82%, and the meta-GGAs' by 0.23 to 0.29 eV. It had the right order in 39 of the 41 pairs of one lab's samples that differ by over 0.05 eV. Between two shapes of cell, for 120 donors and acceptors in r²SCAN, the dopant's effect on the Fermi level differed by a median of 0.006 eV (2% of its depth), and for one in ten by over 0.04 eV (9%). Its effect on the mass differed by under 4% of the mass for nine in ten."], "members": [{"member": "1.56% of the As sites (3.4×10²⁰ cm⁻³)", "r²SCAN": 0.116, "TASK": 0.12, "LAK": 0.115}, {"member": "3.12% of the As sites (6.8×10²⁰ cm⁻³)", "HSE06": 0.187, "r²SCAN": 0.176, "TASK": 0.183, "LAK": 0.176}, {"member": "6.25% of the As sites (1.4×10²¹ cm⁻³)", "HSE06": 0.264, "r²SCAN": 0.259, "TASK": 0.268, "LAK": 0.258}], "agreement": {"margin": 0.03, "all methods": {"on_each_member's_sign": {"agree": 3, "disagree": 0}, "on_each_pair's_order": {"agree": 3, "disagree": 0}}, "TASK against r²SCAN": {"on_each_member's_sign": {"agree": 3, "disagree": 0}, "on_each_pair's_order": {"agree": 3, "disagree": 0}, "mean_difference": 0.00667, "mean_absolute_difference_as_percent_of_the_mean_size": 3.6, "mean_absolute_difference_in_changes_between_members_as_percent_of_their_mean_size": 3.5}, "LAK against r²SCAN": {"on_each_member's_sign": {"agree": 3, "disagree": 0}, "on_each_pair's_order": {"agree": 3, "disagree": 0}, "mean_difference": -0.000667, "mean_absolute_difference_as_percent_of_the_mean_size": 0.4, "mean_absolute_difference_in_changes_between_members_as_percent_of_their_mean_size": 0.7}, "HSE06 against r²SCAN": {"on_each_member's_sign": {"agree": 2, "disagree": 0}, "on_each_pair's_order": {"agree": 1, "disagree": 0}, "mean_difference": 0.008, "mean_absolute_difference_as_percent_of_the_mean_size": 3.7, "mean_absolute_difference_in_changes_between_members_as_percent_of_their_mean_size": 7.2}}}, {"quantity": "the holes' optical mass, in free electron masses", "methods_and_checks": ["Plane-wave PAW calculations in VASP 6.6.1 (our patched build) of ordered supercells with the undoped lattice, on r²SCAN's structures (with rVV10 in a layered host), with no spin–orbit coupling. Our own script unfolds their bands onto the host's. The masses missed our check against measured plasma energies: for 10 pairs of host and dopant, HSE06's median error was 32%, and the meta-GGAs' 19 to 34%. In HSE06, Mo in In₂O₃ got no mass, and counts as a miss. P in Ge was within 1%, Sn in In₂O₃ about 10% too light, C in GaAs 45% too heavy, and Nb in SrTiO₃ 65% too light. Two labs' masses for Al in ZnO themselves differ by a factor of 1.8. Between two shapes of cell, for 120 donors and acceptors in r²SCAN, the dopant's effect on the Fermi level differed by a median of 0.006 eV (2% of its depth), and for one in ten by over 0.04 eV (9%). Its effect on the mass differed by under 4% of the mass for nine in ten."], "members": [{"member": "1.56% of the As sites (3.4×10²⁰ cm⁻³)", "r²SCAN": 0.468, "TASK": 0.465, "LAK": 0.485}, {"member": "3.12% of the As sites (6.8×10²⁰ cm⁻³)", "HSE06": 0.475, "r²SCAN": 0.494, "TASK": 0.488, "LAK": 0.508}, {"member": "6.25% of the As sites (1.4×10²¹ cm⁻³)", "HSE06": 0.5, "r²SCAN": 0.523, "TASK": 0.515, "LAK": 0.538}], "agreement": {"margin": 0.04, "all methods": {"on_each_member's_sign": {"agree": 3, "disagree": 0}, "on_each_pair's_order": {"agree": 1, "disagree": 0, "too_close_to_tell": 2}}, "TASK against r²SCAN": {"on_each_member's_sign": {"agree": 3, "disagree": 0}, "on_each_pair's_order": {"agree": 1, "disagree": 0, "too_close_to_tell": 2}, "mean_difference": -0.00567, "mean_absolute_difference_as_percent_of_the_mean_size": 1.1, "mean_absolute_difference_in_changes_between_members_as_percent_of_their_mean_size": null}, "LAK against r²SCAN": {"on_each_member's_sign": {"agree": 3, "disagree": 0}, "on_each_pair's_order": {"agree": 1, "disagree": 0, "too_close_to_tell": 2}, "mean_difference": 0.0153, "mean_absolute_difference_as_percent_of_the_mean_size": 3.1, "mean_absolute_difference_in_changes_between_members_as_percent_of_their_mean_size": null}, "HSE06 against r²SCAN": {"on_each_member's_sign": {"agree": 2, "disagree": 0}, "on_each_pair's_order": {"agree": 0, "disagree": 0, "too_close_to_tell": 1}, "mean_difference": -0.021, "mean_absolute_difference_as_percent_of_the_mean_size": 4.1, "mean_absolute_difference_in_changes_between_members_as_percent_of_their_mean_size": null}}}, {"quantity": "the holes' optical mass over that of the undoped host's rigid bands with as many, less one, in %", "methods_and_checks": ["Plane-wave PAW calculations in VASP 6.6.1 (our patched build) of ordered supercells with the undoped lattice, on r²SCAN's structures (with rVV10 in a layered host), with no spin–orbit coupling. Our own script unfolds their bands onto the host's. Between two shapes of cell, for 120 donors and acceptors in r²SCAN, the dopant's effect on the Fermi level differed by a median of 0.006 eV (2% of its depth), and for one in ten by over 0.04 eV (9%). Its effect on the mass differed by under 4% of the mass for nine in ten."], "members": [{"member": "1.56% of the As sites (3.4×10²⁰ cm⁻³)", "r²SCAN": 2.0, "TASK": 2.0, "LAK": 2.0}, {"member": "3.12% of the As sites (6.8×10²⁰ cm⁻³)", "HSE06": 2.0, "r²SCAN": 3.0, "TASK": 3.0, "LAK": 3.0}, {"member": "6.25% of the As sites (1.4×10²¹ cm⁻³)", "HSE06": 2.0, "r²SCAN": 3.0, "TASK": 3.0, "LAK": 3.0}], "agreement": {"margin": 8.0, "all methods": {"on_each_member's_sign": {"agree": 0, "disagree": 0, "too_close_to_tell": 3}, "on_each_pair's_order": {"agree": 0, "disagree": 0, "too_close_to_tell": 3}}, "TASK against r²SCAN": {"on_each_member's_sign": {"agree": 0, "disagree": 0, "too_close_to_tell": 3}, "on_each_pair's_order": {"agree": 0, "disagree": 0, "too_close_to_tell": 3}, "mean_difference": 0.0, "mean_absolute_difference_as_percent_of_the_mean_size": null, "mean_absolute_difference_in_changes_between_members_as_percent_of_their_mean_size": null}, "LAK against r²SCAN": {"on_each_member's_sign": {"agree": 0, "disagree": 0, "too_close_to_tell": 3}, "on_each_pair's_order": {"agree": 0, "disagree": 0, "too_close_to_tell": 3}, "mean_difference": 0.0, "mean_absolute_difference_as_percent_of_the_mean_size": null, "mean_absolute_difference_in_changes_between_members_as_percent_of_their_mean_size": null}, "HSE06 against r²SCAN": {"on_each_member's_sign": {"agree": 0, "disagree": 0, "too_close_to_tell": 2}, "on_each_pair's_order": {"agree": 0, "disagree": 0, "too_close_to_tell": 1}, "mean_difference": -1.0, "mean_absolute_difference_as_percent_of_the_mean_size": null, "mean_absolute_difference_in_changes_between_members_as_percent_of_their_mean_size": null}}}, {"quantity": "the lattice's mean linear strain over the dopants' density, in Å³", "methods_and_checks": ["r²SCAN in VASP 6.6.1 (our patched build): the stress of an ordered supercell, relaxed at the undoped lattice, over the host's stiffness. Against measured lattices, for 17 dopants in Si, Ge, diamond, GaAs, GaSb and two oxides, the median error in the strain over the dopants' density was 0.25 Å³, or 9%, with every sign right, which passed our check. In those oxides, Nb's in SrTiO₃ was 1% too large, and Sn's in In₂O₃ 37% too small. It has no layered host."], "members": [{"member": "1.56% of the As sites (3.4×10²⁰ cm⁻³)", "r²SCAN": -9.21}, {"member": "3.12% of the As sites (6.8×10²⁰ cm⁻³)", "r²SCAN": -9.19}, {"member": "6.25% of the As sites (1.4×10²¹ cm⁻³)", "r²SCAN": -9.06}]}]}